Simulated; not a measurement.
{"formula": "SrCaMgBi2", "space_group": "Cmc2_1", "property": "orbital make-up of the electronic states", "method": {"name": "r²SCAN+rVV10, with Löwdin's projections of the states", "program": "our DFT code", "known_error": "In our tests on 61 crystals, our DFT code and VASP agreed within 0.05 eV on a centre and 1 point on a share nine times in ten, but another choice of orbitals often changes a share by 10 to 60% of itself, and typically moves a centre by 0.1 eV, or by 0.3 for an early metal's d and 0.7 for a metal's p."}, "notes": ["Our DFT code projects the states on free atoms' orbitals, made orthogonal by Löwdin's method, and our own script averages over energy, so counts and shares are approximate.", "A shell's centre is the mean energy of the middle 80% of its filled states, over all its element's atoms, and its marks are the means around their 10% and 90% points. Its count includes its share of the bonds, so a formally empty shell has one too.", "Energies are from the valence-band top, and states are counted down to −17 eV. A shell may have gaps between its marks, so its centre is a mean and needn't be a level. Weight in a distant band can pull a mark far out, and the centre too.", "The shares of the highest filled and the lowest empty state are means over any states that are degenerate with them. Those within 0.3 eV can differ, since a flatter band nearby can outweigh that state.", "The rest of the states lies in shells that aren't named, such as most elements' outer s, or in no orbital, as between the atoms. Most metals' empty p shells aren't projected on, so their neighbours' counts and shares take in part of that weight.", "The empty d shells of Sr and Ca are projected on for the shares, and not for the counts.", "The d shells of Sr and Ca are wide enough to take in part of the neighbours' states, so their weight in the filled states can be too high.", "These states are calculated without spin–orbit coupling, which would split Bi 6p, and could mix or swap the make-up of the band edges.", "The remaining notes are on the crystal's structure and ground state.", "The ground state's two gaps alone don't show whether spin–orbit coupling has inverted the bands.", "Without spin–orbit coupling, the gap in r²SCAN+rVV10 of a compound of Pb, Bi or Po can be far wider than the real one, as it is in PbTe and Bi₂Te₃.", "With spin–orbit coupling a gap in r²SCAN+rVV10 is usually too narrow, unless the bands are inverted, so it needn't be nearer the real one than the gap without."], "structure": {"cell": {"a": 4.798, "b": 18.331, "c": 7.412}, "sites": [["Sr", "4a", 0, 0.1978, 0], ["Ca", "4a", 0, 0.02, 0.2968], ["Mg", "4a", 0, 0.4035, 0.1245], ["Bi", "4a", 0, 0.1715, 0.5179], ["Bi", "4a", 0, 0.4371, 0.517]], "relaxed_in": "r²SCAN+rVV10", "starting_structure": "a guess, made by putting other elements into another crystal's structure, and relaxing or resizing it with learned potentials"}, "values": {"filled_shells": {"Bi 6s": {"electrons_per_atom": 1.8, "centre_eV": -10.64, "lower_mark_eV": -11.0, "upper_mark_eV": -9.6}, "Bi 6p": {"electrons_per_atom": 4.9, "centre_eV": -2.04, "lower_mark_eV": -3.7, "upper_mark_eV": -1.0}}, "shares_within_0.3_eV_of_the_valence_band_top_percent": {"Bi 6p": 85, "Ca 3d": 7, "Sr 4d": 5, "the rest": 3}, "shares_within_0.3_eV_of_the_conduction_band_bottom_percent": {"Ca 3d": 39, "Sr 4d": 35, "Bi 6p": 4, "Bi 6s": 1, "the rest": 22}, "shares_of_the_highest_filled_state_percent": {"Bi 6p": 89, "Ca 3d": 7, "Sr 4d": 1, "the rest": 3}, "shares_of_the_lowest_empty_state_percent": {"Ca 3d": 38, "Sr 4d": 36, "Bi 6p": 1, "Bi 6s": 1, "the rest": 23}}, "ground_state": {"method": "r²SCAN+rVV10", "program": "our DFT code", "energy_above_hull_meV_per_atom": 0, "magnetic_order": "none"}, "run_times": {"this_property": ["Our DFT code, r²SCAN+rVV10 single point with density of states, 2 runs (10 atoms, 196 k-points, 1,152-point k-mesh for the density of states): 74 to 80 s each on 16 vCPUs (AMD EPYC).", "Of these, the runs added for the analysis of the shells (methods run: r²SCAN+rVV10) used 20 vCPU-minutes.", "Of these, the runs added for the analysis of the band edges (methods run: r²SCAN+rVV10) used 21 vCPU-minutes.", "A calculation may also rest on runs that weren't added for it."]}}